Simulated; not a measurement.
{"formula": "ZrP2S6", "space_group": "P4_2/m", "property": "core-level binding energy in X-ray photoemission", "of": {"line": "P 2p3/2"}, "method": {"name": "HSE06 without the valence electrons' spin–orbit coupling, with a core electron taken out of one atom in a supercell of 36 atoms, and the valence electrons relaxed (ΔSCF)", "program": "dft", "known_error": "In our tests without moments, this calculation in HSE06 missed 25 measured lines of B to Ti by 0.45 eV on average, mostly on the low side."}, "notes": ["The hole leaves the supercell charged. The DFT code adds 0.39 eV for its periodic images, with the electrons' permittivity of 5.0 to 6.9 that it gives in r²SCAN.", "Counted from the valence band's top, an energy tells as much of that top as of the atom's charge, and a spectrum that is counted from the Fermi level would lie higher.", "The energies are the calculation's own, with no measured line to set their scale. In the supercell, the DFT code's search for a lower state of the electrons was off. Satellites, vibrations and surfaces are left out.", "The remaining notes are on the crystal's structure and ground state.", "The gap in r²SCAN is typically 20 to 30% too narrow, by our tests."], "values": {"binding_energy_from_the_valence_band_top_eV": 130.31, "counted_from": "the valence band's top"}, "structure": {"cell": {"a": 6.8, "c": 9.548}, "sites": [["Zr", "2e", 0, 0, 0.25], ["P", "4j", 0.0554, 0.3431, 0], ["S", "4j", 0.1807, 0.8405, 0], ["S", "8k", 0.207, 0.3066, 0.1791]], "relaxed_in": "r²SCAN", "starting_structure": "a calculated one from the Materials Project"}, "ground_state": {"method": "r²SCAN", "program": "dft", "energy_above_hull_meV_per_atom": 0, "magnetic_order": "none"}, "notes_on_the_results": {"notes": ["The same calculation in plain r²SCAN gives 132.46 eV. Part of that difference is the core's own, and alike in all of the element's crystals."]}, "run_times": {"this_property": ["HSE06 single point (18 atoms, 32 k-points): 27 s on 16 vCPUs (AMD EPYC).", "r²SCAN DFPT permittivity and Born charges with their ground state (18 atoms, 54 k-points, further k-points of its own for the field's response): 27 s on 16 vCPUs (AMD EPYC).", "pydefect, image-charge correction: 2 s on 4 vCPUs (AMD EPYC).", "HSE06 ΔSCF core-level binding energy from a ground state and a spin-polarised core-hole run (36 atoms, 16 k-points): 23 min on 32 vCPUs (AMD EPYC).", "r²SCAN single point (18 atoms, 32 k-points): 7 s on 4 vCPUs (AMD EPYC).", "r²SCAN ΔSCF core-level binding energy from a ground state and a spin-polarised core-hole run (36 atoms, 16 k-points): 61 s on 16 vCPUs (AMD EPYC).", "Together these used 13 vCPU-hours."]}}